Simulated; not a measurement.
{"film": "amorphous In–Ga–Zn oxide (In:Ga:Zn = 10:1:1)", "defect": "one H in an oxygen vacancy", "method": "Plane-wave PAW DFT in VASP 6.6.1, with the potentials In_d, Ga_d_GW, Zn, O and H, at 450 eV, in a periodic amorphous cell of about 72 metal atoms, made self-consistent at the one k-point (¼, ¼, ¼). Each run begins with a rough one in PBEsol, which in a charged cell gives a BRMIX warning, as it starts from neutral atoms. Every run is a single point at a structure that r²SCAN relaxed in our DFT code, in a cell that a learned potential had quenched. A defect's structure is a minimum from a search about one site. It needn't be the lowest there, nor its charge the stable one. The cell has one defect for about 100 O, and a uniform background cancels any charge. Its O are matched to the perfect film's by the least movement, which also names any vacant site, and a distance from the defect is from the nearest of that site and its H. r²SCAN and LAK are meta-GGAs, and HSE06 is a screened hybrid. A quadrupole coupling, as NMR sees it, is C_Q = eQV_zz/h, where V_zz is the largest principal value in size of the electric field gradient at the nucleus, with the atoms at rest and no spin. η is that tensor's asymmetry, from 0 to 1, and near 1 the sign of C_Q means little. Q is 2.85783 for ²H, −25.58 for ¹⁷O, 772 for ¹¹⁵In, 107 for ⁷¹Ga and 122 for ⁶⁷Zn, in mb (Pyykkö, Mol. Phys. 116, 1328, 2018), the last good to 8%. The cores are frozen, so their polarisation is left out. The atoms described are any H, any hydroxyl's O, the nearest metal to any H on metal and, where electrons are trapped, the nearby metal or pair of metals whose spheres gain most s electrons in r²SCAN. Beside an H, those must also match the metals that hold the electrons in our DFT code. If that leaves no O or no metal, the most changed one is added, which is that within 4 Å whose 1s level the defect moves most, up or down. In, Ga and Zn count as bonded to O within 2.65, 2.35 and 2.5 Å, and to H within 2.45, 2.2 and 2.25, and H to O within 1.3.", "film's_making": "The film is modelled by 7 cubic, periodic and stoichiometric cells of 177 atoms, with no surface and no hydrogen of their own. A learned potential cooled each from a melt, at 30 K/ps from 1,900 to 700 K, at no pressure. Most compositions were cooled more slowly, but those like this one then tend to crystallise. 1 more of this film's cells was dropped for beginning to crystallise. r²SCAN relaxed the cells to zero pressure, though a cube keeps a shear stress of about 1 GPa, and aged them: it put a vacancy (neutral, and +2) or a proton at each O, or a hydride beside each metal atom, relaxed, undid that and relaxed again, and kept any form that was over 0.04 eV lower with no O–O or metal–metal bond. A wider search can still find lower ones. A sputtered or ALD film isn't made so, and its structure may differ.", "known_errors": "Against PySCF's r²SCAN with all electrons in 11 small molecules, the gradients at In, Ga and Zn were on average 10 to 12% too small with the usual potentials, and 2 to 4% with semicore ones, which free the next s and p shells. With either they were about 4% too small at O, and 3% too large at H. In four cells of amorphous InGaZnO₄, semicore potentials raised In's by 10%, Ga's by 9% and Zn's by 4%. No value here is corrected for that. In five defects' cells with the usual potentials, a cutoff of 600 eV or four k-points moved an element's in r²SCAN by under 1% on average. No larger cell was tried, and no second code has repeated a film.", "lab_check": "Against seven measured couplings of Zn, Ga and O in crystalline oxides and hydroxides, r²SCAN's median miss was 20%, which misses our bar of 15%, LAK's 20% and HSE06's 18%. r²SCAN's were 20 to 26% too small at three Ga, 43% at the one Zn, and up to 17% too large at three O. With semicore potentials, which we tried afterwards, its median miss was 18%. We found none at In or H, or in a film.", "series": "Quadrupole couplings: single H atoms in oxygen vacancies in amorphous In–Ga–Zn oxide (In:Ga:Zn = 10:1:1)", "cell": {"name": "cell 7, site 116", "atoms_with_no_defect": "In60 Ga6 Zn6 O105", "side_Å": 13.43, "film's_density_g/cm³": 6.57}, "charge": "−1", "hydrogen_is": "H on metal", "metals_about_the_vacant_site_in_the_perfect_film": "In3Ga", "atoms_within_4_Å_of_the_defect_or_described_below,_by_their_numbers_in_this_cell,_xyz_in_Å": "the vacant site: -1.57 0.82 -1.75; H 176: 0.00 0.00 0.00; Ga 62: -1.76 2.20 -1.01; In 51: -1.05 -1.13 -0.80; In 32: -3.45 0.55 -2.53; In 16: -0.40 0.59 -3.82; O 87: -0.18 -1.16 -2.73; O 156: -2.97 -1.46 -1.74; O 106: 0.97 1.37 2.12; O 81: -0.01 2.73 -0.36; O 168: -2.52 0.38 -4.43; O 74: -2.43 2.11 0.75; O 75: -0.74 -2.85 0.55; O 139: -2.66 -0.97 1.01; In 5: 2.90 -0.31 0.81; O 84: 2.38 -1.82 -0.66; O 129: 1.68 -1.53 2.07; Zn 68: 1.28 -2.89 0.49; O 104: -2.12 3.99 -1.50; In 22: 1.67 2.36 -1.54; In 26: -0.65 2.58 2.00; O 78: 3.11 0.88 -0.97; O 96: -4.58 2.29 -2.28; Ga 65: -1.68 -2.15 2.04; O 160: -0.76 2.50 -4.64; O 88: -0.87 -1.08 3.29; O 77: 1.56 1.40 -3.42; In 12: 1.00 -0.12 3.56; Zn 71: -4.16 -1.43 -0.18", "about_this_form": ["This form is a minimum in r²SCAN, but not in HSE06. Relaxing it in HSE06 in our DFT code led to another structure, with a move of 0.6 Å. All values here, HSE06's included, are at r²SCAN's structure.", "Its H is bonded as at charge +1, and metals nearby trap the two further electrons. Except in Ga-rich films with no In, such forms nearly always lie over their site's form at +1 in HSE06, even with the Fermi level at the conduction edge."], "nuclei": [{"nucleus": "²H of atom 176", "is": "an H on metal", "neighbours_(and_how_many_O_each_metal_has)": "In at 1.74 Å (4 O); nearest O at 2.71 and 2.75 Å", "C_Q_MHz": {"r²SCAN": 0.057, "LAK": 0.059, "HSE06": 0.057}, "η": {"r²SCAN": 0.02, "LAK": 0.02, "HSE06": 0.02}}, {"nucleus": "¹⁷O of atom 139", "is": "the most changed O within 4 Å", "neighbours_(and_how_many_O_each_metal_has)": "Ga at 1.85 Å (4 O), Zn at 1.96 Å (4 O), In at 2.17 Å (6 O), In at 2.43 Å (4 O)", "from_the_defect_Å": 3.01, "in_the_perfect_film": "Ga at 1.87 Å (4 O), Zn at 1.99 Å (4 O), In at 2.26 Å (5 O), In at 2.26 Å (6 O)", "moved_from_there_Å": 0.22, "in_the_perfect_film_in_r²SCAN": {"C_Q_MHz": -1.18, "η": 0.78}, "C_Q_MHz": {"r²SCAN": 2.13, "LAK": 1.9, "HSE06": 2.29}, "η": {"r²SCAN": 0.34, "LAK": 0.32, "HSE06": 0.39}}, {"nucleus": "¹¹⁵In of atom 51", "is": "the nearest metal to an H on metal", "neighbours": "O at 2.11, 2.17, 2.21 and 2.43 Å; H at 1.74 Å; nearest metal Ga at 3.09 Å", "from_the_defect_Å": 1.74, "in_the_perfect_film": "O at 2.05, 2.14, 2.16, 2.18 and 2.26 Å; nearest metal Zn at 3.03 Å", "moved_from_there_Å": 0.32, "in_the_perfect_film_in_r²SCAN": {"C_Q_MHz": 285, "η": 0.55}, "C_Q_MHz": {"r²SCAN": -389, "LAK": -384, "HSE06": -403}, "η": {"r²SCAN": 0.84, "LAK": 0.83, "HSE06": 0.84}}, {"nucleus": "⁷¹Ga of atom 62", "is": "a metal with a share of the trapped electrons", "neighbours": "O at 1.89, 1.89 and 1.94 Å; nearest metal In at 2.81 Å", "from_the_defect_Å": 1.58, "in_the_perfect_film": "O at 1.84, 1.85, 1.86, 2.01 and 2.21 Å; nearest metal In at 3.06 Å", "moved_from_there_Å": 0.3, "s_electrons_gained_in_r²SCAN": 0.12, "in_the_perfect_film_in_r²SCAN": {"C_Q_MHz": 19.2, "η": 0.71}, "C_Q_MHz": {"r²SCAN": -16.4, "LAK": -18.2, "HSE06": -17.1}, "η": {"r²SCAN": 0.93, "LAK": 0.84, "HSE06": 0.92}}, {"nucleus": "¹¹⁵In of atom 32", "is": "a metal with a share of the trapped electrons", "neighbours": "O at 2.09, 2.12, 2.12 and 2.20 Å; nearest metal Ga at 2.81 Å", "from_the_defect_Å": 2.05, "in_the_perfect_film": "O at 2.06, 2.07, 2.07, 2.15 and 2.28 Å; nearest metal Ga at 3.19 Å", "moved_from_there_Å": 0.24, "s_electrons_gained_in_r²SCAN": 0.05, "in_the_perfect_film_in_r²SCAN": {"C_Q_MHz": 220, "η": 0.37}, "C_Q_MHz": {"r²SCAN": 209, "LAK": 211, "HSE06": 221}, "η": {"r²SCAN": 0.15, "LAK": 0.19, "HSE06": 0.19}}], "other_atoms_within_4_Å": {"columns": "the atom (and its neighbours), its distance from the defect in Å, C_Q in MHz in the perfect film in r²SCAN, the same here in r²SCAN, LAK and HSE06, and η here in r²SCAN", "rows": ["In 16 (5 O, was 6 O) 2.38 -166 245 241 -260 0.98", "O 87 (In3) 2.61 -5.06 5.89 5.42 6.19 0.20", "O 156 (In3Zn) 2.68 1.27 1.24 1.14 1.39 0.81", "O 106 (In2Ga) 2.71 2.92 3.72 3.51 3.84 0.58", "O 81 (In3Ga) 2.75 -2.74 2.68 2.57 2.69 0.57", "O 168 (In3Zn) 2.88 3.04 -2.90 -2.62 -3.10 0.86", "O 74 (In3Ga) 2.95 -2.24 -2.06 -1.92 -2.13 0.45", "O 75 (In2GaZn) 2.99 -2.46 -2.40 -2.35 -2.44 0.38", "In 5 (5 O) 3.03 -184 -203 -200 -216 0.83", "O 84 (In2Zn, was In3Zn) 3.06 2.03 1.44 1.32 1.53 0.26", "O 129 (In3Zn) 3.07 3.22 3.29 3.15 3.37 0.55", "Zn 68 (5 O, was 4 O) 3.19 26.2 24.9 25.4 25.0 0.60", "O 104 (In2Ga) 3.22 4.71 4.89 4.45 5.21 0.21", "In 22 (5 O) 3.27 162 161 158 170 0.47", "In 26 (6 O) 3.33 -375 -381 -378 -400 0.35", "O 78 (In4) 3.38 2.20 -2.50 2.36 -2.62 0.98", "O 96 (In4, was In3Ga) 3.39 1.73 -1.92 -1.73 -2.07 0.40", "Ga 65 (4 O) 3.40 17.9 13.0 13.0 13.5 0.17", "O 160 (In2Zn) 3.44 3.43 3.68 3.36 3.91 0.34", "O 88 (In2Ga) 3.57 -5.11 -4.97 -4.71 -5.16 0.62", "O 77 (In3, was In4) 3.59 -1.01 -1.04 0.96 -1.15 0.96", "In 12 (6 O) 3.70 -234 -220 -219 -231 0.61", "Zn 71 (4 O) 3.78 30.3 27.1 27.5 27.6 0.80"]}, "run_times": ["r²SCAN ground state, with core levels and field gradients, in VASP, 2 runs (177 atoms): 846 to 959 s each on 16 vCPUs (AMD EPYC).", "LAK ground state, with core levels and field gradients, in VASP (177 atoms): 803 s on 16 vCPUs (AMD EPYC).", "HSE06 ground state, with core levels and field gradients, in VASP (177 atoms): 2,813 s on 16 vCPUs (AMD EPYC)."]}